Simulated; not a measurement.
{"formula": "C16H12Br2N4Zn", "space_group": "P-1", "property": "electric field gradients and quadrupole couplings", "method": {"name": "r²SCAN+rVV10", "program": "dft", "known_error": "In our tests on 74 crystals, 83 quadrupole couplings of various elements lay typically 10% from the measured ones, and within 25% four times in five, though small ones can be far off."}, "notes": ["The gradients are for atoms at rest. Vzz is the tensor's principal value of largest size. A coupling is the size of eQVzz/h, for the isotope's tabulated quadrupole moment Q (Stone, IAEA, INDC(NDS)-0833, 2021). A site's number counts its element's sites in the structure's order.", "Our tests had no ²H, and no ¹⁴N in a molecule. Where water or a CH₃, NH₃ or NH₄ group turns, a measured coupling is an average, and can be far smaller.", "The remaining notes are on the crystal's structure and ground state.", "In a crystal of molecules, the gap in r²SCAN+rVV10 was typically 35 to 45% narrower than by G₀W₀ in our tests."], "caution": "Some of these results are doubtful; see the notes after them.", "structure": {"cell": {"a": 8.016, "b": 8.817, "c": 11.845, "alpha": 82.27, "beta": 86.79, "gamma": 73.36}, "sites": [["Zn", "2i", 0.15, 0.3355, 0.2489], ["C", "2i", 0.2145, 0.1565, 0.4752], ["C", "2i", 0.2344, 0.474, 0.0229], ["C", "2i", 0.2444, 0.9826, 0.9773], ["C", "2i", 0.2936, 0.094, 0.581], ["C", "2i", 0.2687, 0.6535, 0.5164], ["C", "2i", 0.3221, 0.4927, 0.9179], ["C", "2i", 0.3074, 0.8497, 0.0541], ["C", "2i", 0.3369, 0.0085, 0.8752], ["C", "2i", 0.3507, 0.5843, 0.6207], ["C", "2i", 0.3379, 0.752, 0.4404], ["C", "2i", 0.4272, 0.2834, 0.4262], ["C", "2i", 0.4438, 0.2381, 0.0749], ["C", "2i", 0.4661, 0.7376, 0.0306], ["C", "2i", 0.4897, 0.8997, 0.8486], ["C", "2i", 0.4998, 0.6155, 0.6498], ["C", "2i", 0.5073, 0.2158, 0.5331], ["N", "2i", 0.2801, 0.2484, 0.3991], ["N", "2i", 0.2937, 0.3499, 0.1], ["N", "2i", 0.4376, 0.1207, 0.6093], ["N", "2i", 0.4697, 0.3912, 0.8916], ["H", "2i", 0.0989, 0.1282, 0.4517], ["H", "2i", 0.1174, 0.564, 0.0448], ["H", "2i", 0.1236, 0.07, 0.9962], ["H", "2i", 0.1522, 0.6249, 0.4951], ["H", "2i", 0.2358, 0.0182, 0.6413], ["H", "2i", 0.2678, 0.5967, 0.8569], ["H", "2i", 0.2397, 0.8288, 0.134], ["H", "2i", 0.2871, 0.1164, 0.8172], ["H", "2i", 0.2954, 0.5038, 0.6777], ["H", "2i", 0.2789, 0.8042, 0.3588], ["H", "2i", 0.4363, 0.4419, 0.271], ["H", "2i", 0.44, 0.0775, 0.2297], ["Br", "2i", -0.0015, 0.6057, 0.2675], ["Br", "2i", -0.0014, 0.1458, 0.2297]], "relaxed_in": "r²SCAN+rVV10", "starting_structure": "a measured one from the Crystallography Open Database"}, "values": {"sites": {"Zn": {"Vzz_1e21_V_per_m2": 2.81, "asymmetry": 0.14, "isotope": "67Zn", "quadrupole_coupling_size_MHz": 8.29, "highest_NQR_line_MHz": 2.48}, "C1": {"Vzz_1e21_V_per_m2": 3.33, "asymmetry": 0.7}, "C2": {"Vzz_1e21_V_per_m2": 3.3, "asymmetry": 0.7}, "C3": {"Vzz_1e21_V_per_m2": 3.55, "asymmetry": 0.11}, "C4": {"Vzz_1e21_V_per_m2": 3.13, "asymmetry": 0.5}, "C5": {"Vzz_1e21_V_per_m2": 3.48, "asymmetry": 0.1}, "C6": {"Vzz_1e21_V_per_m2": 3.21, "asymmetry": 0.54}, "C7": {"Vzz_1e21_V_per_m2": 2.97, "asymmetry": 0.33}, "C8": {"Vzz_1e21_V_per_m2": 3.61, "asymmetry": 0.1}, "C9": {"Vzz_1e21_V_per_m2": 3.7, "asymmetry": 0.13}, "C10": {"Vzz_1e21_V_per_m2": 2.96, "asymmetry": 0.33}, "C11": {"Vzz_1e21_V_per_m2": -2.62, "asymmetry": 0.66}, "C12": {"Vzz_1e21_V_per_m2": -2.63, "asymmetry": 0.64}, "C13": {"Vzz_1e21_V_per_m2": 2.44, "asymmetry": 0.88}, "C14": {"Vzz_1e21_V_per_m2": 2.82, "asymmetry": 0.35}, "C15": {"Vzz_1e21_V_per_m2": 2.75, "asymmetry": 0.36}, "C16": {"Vzz_1e21_V_per_m2": 2.4, "asymmetry": 0.88}, "N1": {"Vzz_1e21_V_per_m2": -6.05, "asymmetry": 0.26, "isotope": "14N", "quadrupole_coupling_size_MHz": 2.99, "highest_NQR_line_MHz": 2.44}, "N2": {"Vzz_1e21_V_per_m2": -6.03, "asymmetry": 0.27, "isotope": "14N", "quadrupole_coupling_size_MHz": 2.98, "highest_NQR_line_MHz": 2.44}, "N3": {"Vzz_1e21_V_per_m2": -10.5, "asymmetry": 0.48, "isotope": "14N", "quadrupole_coupling_size_MHz": 5.21, "highest_NQR_line_MHz": 4.54}, "N4": {"Vzz_1e21_V_per_m2": -10.5, "asymmetry": 0.49, "isotope": "14N", "quadrupole_coupling_size_MHz": 5.19, "highest_NQR_line_MHz": 4.53}, "H1": {"Vzz_1e21_V_per_m2": 2.72, "asymmetry": 0.07, "isotope": "2H", "quadrupole_coupling_size_MHz": 0.188, "highest_NQR_line_MHz": 0.144}, "H2": {"Vzz_1e21_V_per_m2": 2.72, "asymmetry": 0.07, "isotope": "2H", "quadrupole_coupling_size_MHz": 0.188, "highest_NQR_line_MHz": 0.144}, "H3": {"Vzz_1e21_V_per_m2": 2.83, "asymmetry": 0.05, "isotope": "2H", "quadrupole_coupling_size_MHz": 0.196, "highest_NQR_line_MHz": 0.149}, "H4": {"Vzz_1e21_V_per_m2": 2.82, "asymmetry": 0.04, "isotope": "2H", "quadrupole_coupling_size_MHz": 0.195, "highest_NQR_line_MHz": 0.148}, "H5": {"Vzz_1e21_V_per_m2": 2.69, "asymmetry": 0.07, "isotope": "2H", "quadrupole_coupling_size_MHz": 0.186, "highest_NQR_line_MHz": 0.143}, "H6": {"Vzz_1e21_V_per_m2": 2.66, "asymmetry": 0.07, "isotope": "2H", "quadrupole_coupling_size_MHz": 0.184, "highest_NQR_line_MHz": 0.141}, "H7": {"Vzz_1e21_V_per_m2": 2.83, "asymmetry": 0.05, "isotope": "2H", "quadrupole_coupling_size_MHz": 0.196, "highest_NQR_line_MHz": 0.149}, "H8": {"Vzz_1e21_V_per_m2": 2.81, "asymmetry": 0.04, "isotope": "2H", "quadrupole_coupling_size_MHz": 0.194, "highest_NQR_line_MHz": 0.147}, "H9": {"Vzz_1e21_V_per_m2": 2.79, "asymmetry": 0.04, "isotope": "2H", "quadrupole_coupling_size_MHz": 0.193, "highest_NQR_line_MHz": 0.147}, "H10": {"Vzz_1e21_V_per_m2": 2.84, "asymmetry": 0.05, "isotope": "2H", "quadrupole_coupling_size_MHz": 0.196, "highest_NQR_line_MHz": 0.15}, "H11": {"Vzz_1e21_V_per_m2": 2.78, "asymmetry": 0.07, "isotope": "2H", "quadrupole_coupling_size_MHz": 0.192, "highest_NQR_line_MHz": 0.147}, "H12": {"Vzz_1e21_V_per_m2": 2.81, "asymmetry": 0.06, "isotope": "2H", "quadrupole_coupling_size_MHz": 0.194, "highest_NQR_line_MHz": 0.148}, "Br1": {"Vzz_1e21_V_per_m2": 24.5, "asymmetry": 0.06, "Vzz_axis": "towards a neighbouring Zn", "isotope": "79Br", "quadrupole_coupling_size_MHz": 183, "highest_NQR_line_MHz": 91.6}, "Br2": {"Vzz_1e21_V_per_m2": 25.0, "asymmetry": 0.09, "Vzz_axis": "towards a neighbouring Zn", "isotope": "79Br", "quadrupole_coupling_size_MHz": 186, "highest_NQR_line_MHz": 93.3}}}, "ground_state": {"method": "r²SCAN+rVV10", "program": "dft", "energy_above_hull_meV_per_atom": 236, "magnetic_order": "none"}, "notes_on_the_results": {"notes": ["By Löwdin's projections, Br1's p orbital along the axis of Vzz holds 1.78 electrons, and the two across it 1.95 each on average; Br2's p orbital along the axis of Vzz holds 1.77 electrons, and the two across it 1.95 each on average. These counts move charge from anions to cations, so they compare only between sites with like neighbours, and to about 0.03 electron. In our tests an imbalance of under 0.2 electron followed the gradient poorly.", "Where the asymmetry is near 1, Vzz's sign and axis say little.", "The remaining notes are on the crystal's structure and ground state.", "Its volume ends 6% smaller than in the measured structure from which it began. The calculation leaves out thermal and zero-point expansion."]}, "run_times": {"this_property": ["r²SCAN+rVV10 single point with electric field gradients (70 atoms, 60 k-points): 27 s on 16 vCPUs (AMD EPYC).", "r²SCAN+rVV10 single point (70 atoms, 60 k-points): 86 s on 16 vCPUs (Intel Xeon).", "Together these used 30 vCPU-minutes."]}}